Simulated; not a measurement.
{"formula": "Rb2AsF5", "space_group": "Cmcm", "property": "Bader charges", "method": {"name": "r²SCAN, with Bader's analysis of the density", "program": "our DFT code", "known_error": "In our tests on over 100 crystals, our DFT code's and VASP's mean charges of an element differed by 0.01 e in the median, and by about 0.3 e at most, in perchlorates, where our DFT code's match a calculation with all the electrons."}, "notes": ["Sites are numbered by element in the order of the structure's list, and are given only where an element's atoms differ by 0.05 e or more.", "A Bader charge is not an oxidation state: in a salt it's usually smaller, and in an alloy it also counts how the atoms share the space.", "Our own script averages the atoms' charges, and gives any maximum of the density on a bond between two like atoms of a non-metal or metalloid to those atoms.", "The remaining notes are on the crystal's structure and ground state.", "The gap of a halide in r²SCAN is typically 25 to 35% too narrow, by our tests."], "values": {"mean_charges_e": {"Rb": 0.92, "As": 2.02, "F": -0.77}, "charges_of_unlike_sites_e": {"F1": -0.73, "F2": -0.78}, "mean_basin_volumes_Å3": {"Rb": 24.6, "As": 14.9, "F": 15.3}}, "structure": {"cell": {"a": 6.168, "b": 13.564, "c": 6.722}, "sites": [["Rb", "4c", 0, 0.0479, 0.25], ["Rb", "4c", 0, 0.7387, 0.25], ["As", "4c", 0, 0.4024, 0.25], ["F", "4c", 0, 0.2705, 0.25], ["F", "16h", 0.2273, 0.3839, 0.0477]], "relaxed_in": "r²SCAN", "starting_structure": "a calculated one, made by putting other elements into a structure from the Materials Project or the Crystallography Open Database and relaxing it with the learned potential PET-OMat"}, "ground_state": {"method": "r²SCAN", "program": "our DFT code", "energy_above_hull_meV_per_atom": 0, "magnetic_order": "none"}, "run_times": {"this_property": ["Our DFT code, r²SCAN single point with Bader charges (16 atoms, 144 k-points): 42 s on 4 vCPUs (Intel Xeon)."]}}